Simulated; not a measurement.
{"subject": "Diffusion of one Rh adatom on Cu(110)", "series": ["Adatoms on Cu(110), in which the adatom changes", "Rh adatoms on metals' fcc (110) faces, in which the substrate's metal changes"], "substrate": "The cell has Cu₈₄ and one adatom, in 10.07 × 10.68 Å at 90°, and is 23.1 Å high. It was cut from the fcc crystal (a = 3.561 Å in r²SCAN+rVV10), with close-packed rows along x, and its lowest 36 atoms are held. The clean slab was relaxed in each semilocal method, also from one random shake, which found nothing lower by over 0.02 eV. No other reconstruction was tried, whatever the real face does.", "method": {"r²SCAN+rVV10": "Plane-wave PAW in the DFT code, with a cutoff of 450 eV (the middle of a smooth one), 3 × 3 k-points centred on Γ, Gaussian smearing of 0.15 eV extrapolated to zero, and a dipole correction. Spin is collinear, with a free moment. Each site and saddle is converged to 0.03 eV/Å on DFT's own forces, and each saddle's DFT curvature along its path is negative or nearly zero, unless a doubt says otherwise. Forces had an SCF tolerance of 1e-6 eV an atom, which is looser than the default. Each energy had the default, and the program's search for lower electronic states.", "PBEsol": "Converged in the same way at its own lattice constant (+0.1%), with a cutoff of 420 eV. Its points began at r²SCAN+rVV10's, and it had no search of its own for other sites or paths.", "RPBE": "Converged in the same way at its own lattice constant (+3.2%), with a cutoff of 420 eV. Its points began at r²SCAN+rVV10's, and it had no search of its own for other sites or paths.", "search": "The learned potential PET-MAD-S v1.6.0, corrected to this case's 16 r²SCAN+rVV10 points, proposed the structures. From 7 unlike places it found 1 site and traced 2 paths between sites, and 2 exchanges with one surface atom, of which DFT followed the lowest if it came within about 0.6 eV of the hops. Every energy here is DFT's, but which sites a saddle joins, and the stability of each point in other directions, rest on that corrected potential.", "left_out": "The energies have no zero-point or thermal part, and no spin–orbit coupling. The cell is neutral, and the surface has no defects but those named."}, "known_errors": ["Against 87 measured barriers on flat faces, mostly of metals, r²SCAN+rVV10's median error is 26% (0.08 eV), more often too high than too low, which misses our mark of 20%. Between cases that share an adatom or a substrate and differ by over 0.1 eV, it has the right order in 169 of 186 pairs, with a mean error of 47% of the mean difference. The measurements have errors too, and those of different laboratories sometimes differ severalfold. On the 67 that all three have, the median errors are 25% in r²SCAN+rVV10, 26% in PBEsol and 19% in RPBE.", "Against 26 measured adsorption energies of metal atoms, nearly all on metals, r²SCAN+rVV10's median error is 26% (0.53 eV; always guessing the measured median gives 15%), and it binds too strongly in 21. That misses our mark of 10%.", "A harder search from other starts, begun on another potential, was made for 24 random cases of this sort. It changed none of 31 barriers by over 0.03 eV, and 2 more had a value in only one of the searches. Rearranged structures are only met by chance, and it met one over 0.1 eV below the usual search's lowest in 1 of those cases. In one its lowest site was 1.6 eV (20%) higher.", "In 15 random cases on flat metals, two more layers with a finer k-mesh and more vacuum changed barriers by a mean of 0.01 eV (2% of their mean size) and at most 0.03 eV, and adsorption energies by a mean of 0.04 eV (1% or less of their mean size) and at most 0.14 eV. In 1 case the larger cell gave no barrier. In one more the two cells' lowest sites were unlike structures, 2.8 eV apart.", "In 11 random cases on flat metals, a wider cell changed barriers by a mean of 0.01 eV (3% of their mean size) and at most 0.07 eV, and adsorption energies by a mean of 0.04 eV (1% of their mean size) and at most 0.11 eV. In one more the two cells' lowest sites were unlike structures, 1.1 eV apart."], "meanings": "An adsorption energy is from the clean slab and the free atom, and is negative where the atom binds. A barrier for hopping is the highest saddle on the lowest route that was found from the adatom's lowest site to a copy of it, less that site's energy. A structure counts as rearranged, and not as a site, if an atom of the slab has left its place, or if the adatom lies over 2 Å below where it would touch the slab from above (by covalent radii). In an exchange the adatom takes a surface atom's place, and that atom becomes the adatom. Its barrier also counts from the lowest site.", "energies_eV": {"barrier for hopping, in the easiest direction": {"r²SCAN+rVV10": 0.428, "PBEsol": 0.439, "RPBE": 0.38}, "barrier for hopping, in any other direction": {"r²SCAN+rVV10": 2.048, "PBEsol": 2.184, "RPBE": 1.812}, "barrier for exchange with a surface atom": {"r²SCAN+rVV10": 0.363, "PBEsol": 0.364, "RPBE": 0.322}, "adsorption energy": {"r²SCAN+rVV10": -4.606, "PBEsol": -5.39, "RPBE": -3.989}}, "agreement_between_methods": ["The barrier for hopping spans 0.059 eV among these 3 methods, or 14% of their mean size.", "The adsorption energy spans 1.401 eV among these 3 methods, or 30% of their mean size.", "Of the easiest hop and exchange, exchange is lower in r²SCAN+rVV10, PBEsol and RPBE.", "They agree on the sign of each energy that more than one of them gives."], "rates_per_second": {"about": "At 25, 100, 250 and 400 °C, for crossing one copy of that saddle from the site that its barrier counts from, by transition-state theory with no tunnelling or recrossing. Every method takes r²SCAN+rVV10's prefactors, which treat the adatom alone, on a held slab, as a quantum harmonic oscillator. The prefactors haven't been checked against measurements, and an error of 0.1 eV in a barrier changes a rate 49-fold at 25 °C and 5.6-fold at 400 °C.", "hopping, in the easiest direction": {"prefactor": "2.4e12, 2.4e12, 2.4e12, 2.4e12 (from vibrations of 2.8, 4.3 and 5.2 THz at the site, and 5.1 and 5.1 THz across the saddle)", "r²SCAN+rVV10": "1.4e5, 3.9e6, 1.8e8, 1.5e9", "PBEsol": "9.0e4, 2.8e6, 1.4e8, 1.2e9", "RPBE": "9.0e5, 1.8e7, 5.2e8, 3.4e9", "fastest_over_slowest": "9.9, 6.3, 3.7, 2.8"}, "hopping, in any other direction": {"prefactor": "3.8e12, 3.7e12, 3.7e12, 3.7e12 (from vibrations of 2.8, 4.3 and 5.2 THz at the site, and 3.6 and 4.7 THz across the saddle)", "r²SCAN+rVV10": "9.0e-23, 8.1e-16, 6.9e-8, 1.7e-3", "PBEsol": "4.5e-25, 1.2e-17, 3.4e-9, 1.6e-4", "RPBE": "8.8e-19, 1.3e-12, 1.3e-5, 1.0e-1", "fastest_over_slowest": "1.9e6, 1.1e5, 3.8e3, 6.1e2"}, "exchange with a surface atom": {"prefactor": "2.4e12, 2.4e12, 2.4e12, 2.4e12 (assumed to be that for hopping in the easiest direction, so these rates may be tenfold off or more)", "r²SCAN+rVV10": "1.7e6, 3.0e7, 7.6e8, 4.5e9", "PBEsol": "1.7e6, 2.9e7, 7.4e8, 4.5e9", "RPBE": "8.6e6, 1.1e8, 1.9e9, 9.2e9", "fastest_over_slowest": "5.1, 3.7, 2.5, 2.1"}}, "routes_in_r²SCAN+rVV10": {"barrier for hopping, in the easiest direction": "The route runs along the close-packed rows. On the corrected potential the route has 1 move, of 2.5 Å, and advances by (2.5, 0.0) Å.", "barrier for hopping, in any other direction": "The route runs across the close-packed rows. On the corrected potential the route has 1 move, of 3.6 Å, and advances by (0.0, 3.6) Å.", "barrier for exchange with a surface atom": "On the corrected potential the Cu atom that is pushed out ends 4.5 Å from where the adatom was, across the close-packed rows."}, "sites_and_saddles_in_r²SCAN+rVV10": {"lowest site": {"place": "a hollow of the trough", "nearest_neighbours_A": "1 Cu at 2.43, 4 Cu at 2.48", "height_over_the_clean_slab's_outermost_atom_A": 1.18, "most_displaced_atom_of_the_slab": "Cu, by 0.11 Å", "adatom's_Bader_charge_e": -0.33, "adatom's_Hirshfeld_moment_muB": 0.0, "change_in_the_work_function_eV": -0.05, "atoms_around_the_adatom_A": "Rh 0.00 0.00 0.00; Cu 0.00 0.00 -2.43; Cu -1.26 -1.80 -1.14; Cu -1.26 1.80 -1.14; Cu 1.27 -1.80 -1.14; Cu 1.27 1.80 -1.14; Cu -2.51 0.00 -2.28; Cu 2.51 0.00 -2.28"}, "saddle of the hop in the easiest direction": {"energy_over_the_lowest_site_eV": 0.428, "place": "a long bridge, in the trough", "nearest_neighbours_A": "2 Cu at 2.35, 2 Cu at 2.55", "height_over_the_clean_slab's_outermost_atom_A": 1.13, "most_displaced_atom_of_the_slab": "Cu, by 0.26 Å", "adatom's_Bader_charge_e": -0.31, "adatom's_Hirshfeld_moment_muB": 0.0, "change_in_the_work_function_eV": -0.06, "adatom's_rough_share_of_the_motion_along_the_path": 0.82, "atoms_around_the_adatom_A": "Rh 0.00 0.00 0.00; Cu 0.00 2.04 -1.16; Cu 0.00 -2.04 -1.16; Cu 1.22 0.00 -2.24; Cu -1.22 0.00 -2.24; Cu 2.46 1.75 -1.07; Cu -2.46 1.75 -1.07; Cu 2.46 -1.76 -1.07; Cu -2.46 -1.76 -1.07; Cu 0.00 1.80 -3.58; Cu 0.00 -1.80 -3.58"}, "saddle of the hop in another direction": {"energy_over_the_lowest_site_eV": 2.048, "place": "a short bridge, on a row", "nearest_neighbours_A": "2 Cu at 2.33", "height_over_the_clean_slab's_outermost_atom_A": 1.82, "most_displaced_atom_of_the_slab": "Cu, by 0.15 Å", "adatom's_Bader_charge_e": -0.09, "adatom's_Hirshfeld_moment_muB": 1.23, "cell's_moment_muB": 1.3, "change_in_the_work_function_eV": -0.25, "adatom's_rough_share_of_the_motion_along_the_path": 0.94, "atoms_around_the_adatom_A": "Rh 0.00 0.00 0.00; Cu -1.41 0.00 -1.86; Cu 1.41 0.00 -1.86; Cu 0.00 -1.75 -2.91; Cu 0.00 1.75 -2.91; Cu 1.26 3.54 -1.80; Cu -1.26 3.54 -1.80; Cu 1.26 -3.54 -1.80; Cu -1.26 -3.54 -1.80"}, "saddle of the exchange": {"energy_over_the_lowest_site_eV": 0.363, "nearest_neighbours_A": "1 Cu at 2.40, 1 Cu at 2.42, 1 Cu at 2.44, 1 Cu at 2.54, 1 Cu at 2.59", "height_over_the_clean_slab's_outermost_atom_A": 0.93, "most_displaced_atom_of_the_slab": "Cu, by 0.96 Å, with its neighbours 1 Cu at 2.34, 1 Cu at 2.36, 1 Rh at 2.42, 1 Cu at 2.53, 1 Cu at 2.62, 1 Cu at 2.67 Å", "adatom's_Bader_charge_e": -0.35, "adatom's_Hirshfeld_moment_muB": 0.0, "change_in_the_work_function_eV": 0.04, "adatom's_rough_share_of_the_motion_along_the_path": 0.43, "atoms_around_the_adatom_A": "Rh 0.00 0.00 0.00; Cu 0.81 0.33 -2.23; Cu -0.51 -2.32 -0.47; Cu -0.51 2.20 -0.91; Cu 1.92 -1.42 -0.88; Cu -1.66 0.28 -1.97; Cu 1.97 1.98 -0.86; Cu -2.87 -1.52 -0.87; Cu -0.46 -1.50 -3.31; Cu -2.98 2.09 -0.90; Cu 3.32 0.29 -2.06; Cu -0.46 2.12 -3.37; Cu 0.84 -3.29 -2.14"}, "end of the exchange": {"nearest_neighbours_A": "1 Cu at 2.49, 1 Cu at 2.51, 1 Cu at 2.52, 3 Cu at 2.53, 2 Cu at 2.55", "height_over_the_clean_slab's_outermost_atom_A": 0.09, "most_displaced_atom_of_the_slab": "Cu, by 2.54 Å, with its neighbours 1 Cu at 2.37, 1 Cu at 2.41, 1 Cu at 2.44, 1 Cu at 2.48, 1 Rh at 2.49 Å", "place": "in the place of the atom that it pushed out", "adatom's_Bader_charge_e": -0.37, "adatom's_Hirshfeld_moment_muB": 0.0, "change_in_the_work_function_eV": 0.02, "atoms_around_the_adatom_A": "Rh 0.00 0.00 0.00; Cu 1.38 -1.79 1.05; Cu -1.27 -1.78 -1.23; Cu 1.26 1.81 -1.23; Cu 0.00 0.02 -2.53; Cu -2.53 0.02 -0.06; Cu -1.27 1.82 -1.23; Cu 1.27 -1.78 -1.31; Cu 2.55 0.06 -0.03; Cu 0.02 -3.55 -0.04; Cu -2.51 0.01 -2.51; Cu 2.53 0.02 -2.51; Cu 0.00 3.57 -0.07"}}, "clean_surface": {"work_function_eV": {"r²SCAN+rVV10": 4.44, "PBEsol": 4.48, "RPBE": 4.18}, "top_layer's_d_band_centre_from_the_Fermi_level_eV": {"r²SCAN+rVV10": {"Cu": -2.43}}}, "free_atom": {"moment_muB": {"r²SCAN+rVV10": 3.0, "PBEsol": 3.0, "RPBE": 3.0}}, "run_times": ["r²SCAN+rVV10 relaxation of a bulk metal in the DFT code (1 atoms): 8 s on 8 vCPUs (AMD EPYC).", "r²SCAN+rVV10 relaxation of a clean slab (84 atoms): 425 s on 16 vCPUs (AMD EPYC).", "search for sites and paths on the learned potential PET-MAD-S v1.6.0 (85 atoms): 341 s on 8 vCPUs (AMD EPYC).", "r²SCAN+rVV10 single points that steer the search in the DFT code, 4 runs (85 atoms): 299 to 530 s each on 16 vCPUs (AMD EPYC, Intel Xeon).", "search for sites and paths on the learned potential PET-MAD-S v1.6.0, corrected to the DFT points so far, 2 runs (85 atoms): 388 to 517 s each on 8 vCPUs (AMD EPYC).", "r²SCAN+rVV10 points that settle a minimum, and its search for lower states, in the DFT code, 2 runs (85 atoms): 647 to 2,522 s each on 16 vCPUs (Intel Xeon).", "r²SCAN+rVV10 points that settle a saddle, and its search for lower states, in the DFT code, 3 runs (85 atoms): 1,189 to 2,776 s each on 16 vCPUs (Intel Xeon, Intel Xeon 6975P-C).", "r²SCAN+rVV10 single point of a clean slab, with the search for lower states, in the DFT code (84 atoms): 434 s on 16 vCPUs (AMD EPYC).", "r²SCAN+rVV10 states of a free atom in the DFT code (1 atoms): 35 s on 8 vCPUs (AMD EPYC).", "r²SCAN+rVV10 single points for the adatom's vibrations in the DFT code, 3 runs (85 atoms): 268 to 2,826 s each on 16 vCPUs (AMD EPYC 9755, Intel Xeon, Intel Xeon 6975P-C).", "PBEsol relaxation of a bulk metal in the DFT code (1 atoms): 7 s on 8 vCPUs (AMD EPYC).", "PBEsol relaxation of a clean slab, 2 runs (84 atoms): 30 to 245 s each on 16 vCPUs (AMD EPYC).", "PBEsol single point of a clean slab, with the search for lower states, in the DFT code (84 atoms): 241 s on 16 vCPUs (AMD EPYC).", "PBEsol states of a free atom in the DFT code (1 atoms): 15 s on 8 vCPUs (AMD EPYC).", "PBEsol points that settle a minimum, and its search for lower states, in the DFT code (85 atoms): 416 s on 16 vCPUs (AMD EPYC).", "PBEsol points that settle a saddle, and its search for lower states, in the DFT code, 3 runs (85 atoms): 546 to 704 s each on 16 vCPUs (Intel Xeon, Intel Xeon 6975P-C).", "RPBE relaxation of a bulk metal in the DFT code (1 atoms): 6 s on 8 vCPUs (AMD EPYC).", "RPBE relaxation of a clean slab, 2 runs (84 atoms): 29 to 254 s each on 16 vCPUs (AMD EPYC).", "RPBE single point of a clean slab, with the search for lower states, in the DFT code (84 atoms): 245 s on 16 vCPUs (AMD EPYC).", "RPBE states of a free atom in the DFT code (1 atoms): 13 s on 8 vCPUs (AMD EPYC).", "RPBE points that settle a minimum, and its search for lower states, in the DFT code (85 atoms): 523 s on 16 vCPUs (AMD EPYC).", "RPBE points that settle a saddle, and its search for lower states, in the DFT code, 3 runs (85 atoms): 546 to 741 s each on 16 vCPUs (AMD EPYC, Intel Xeon)."]}